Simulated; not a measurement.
{"formula": "RbKSn2Sb2", "space_group": "P3m1", "property": "refractive index and optical absorption", "method": {"name": "r²SCAN+rVV10 by independent particles, moved to HSE06's gap, without excitons, local fields, phonons or spin–orbit coupling", "program": "dft", "known_error": "In our tests on 54 crystals with direct gaps over 1.2 eV, it missed the refractive index measured below the gap by 3% on average, while Abbe numbers were about a quarter too high, and absorption near the edge was often only half the measured."}, "notes": ["If p, d or f levels of Sb form a band edge, spin–orbit coupling mixes them, which can shrink the spread between polarisations.", "The remaining notes are on the crystal's structure and ground state.", "Without spin–orbit coupling, a narrow gap in r²SCAN+rVV10 of a compound of Sb, Te, Hg or Tl can be too wide as well as too narrow.", "With spin–orbit coupling a gap in r²SCAN+rVV10 is usually too narrow, so it needn't be nearer the real one than the gap without."], "caution": "Some of these results are doubtful; see the notes after them.", "values": {"refractive_index_at_long_wavelengths": 3.21, "electronic_permittivity": 10.3, "refractive_index_at_589_nm": 4.19, "refractive_index_at_589_nm_by_polarisation": {"across c": 4.59, "along c": 3.23}, "birefringence_at_long_wavelengths": 0.448, "birefringence_at_589_nm": 1.369, "abbe_number": null, "onset_of_direct_absorption_at_1_per_μm_eV": 1.19, "onset_above_band_gap_eV": 0.46, "onset_of_direct_absorption_at_10_per_μm_eV": 1.97, "direct_absorption_at_589_nm_per_μm": 21, "efficiency_of_an_ideal_solar_cell_0.5_μm_thick_by_direct_absorption_percent": 18.5}, "structure": {"cell": {"a": 4.4, "c": 13.259}, "sites": [["Rb", "1a", 0, 0, 0], ["K", "1b", "1/3", "2/3", 0.5003], ["Sn", "1c", "2/3", "1/3", 0.2091], ["Sn", "1c", "2/3", "1/3", 0.6963], ["Sb", "1a", 0, 0, 0.3158], ["Sb", "1b", "1/3", "2/3", 0.803]], "relaxed_in": "r²SCAN+rVV10", "starting_structure": "a calculated one from the Open Quantum Materials Database"}, "ground_state": {"method": "r²SCAN+rVV10", "program": "dft", "energy_above_hull_meV_per_atom": 0, "magnetic_order": "none"}, "notes_on_the_results": {"notes": ["Every transition is moved up by 0.16 eV, which makes the least direct gap 0.73 eV, as in HSE06. That is also its band gap, to within 0.02 eV.", "The transition across r²SCAN+rVV10's least direct gap, at Γ, is allowed: its Kane energy 2|p|²/m is 1.66 eV, as a mean over polarisations (0.00 across c and 5.0 along c).", "Direct absorption that is under 1 per μm, but can still matter in a thick piece, begins at the least direct gap of 0.73 eV.", "Some polarisation reaches 1 per μm at 0.77 eV, and at 1.45 eV all of them do, a spread of 0.68 eV. By axis, it is first reached at 1.45 eV across c and 0.77 eV along c.", "Up to 8 eV, the mean ε₂, smoothed by 0.1 eV, has peaks of 19 at 3.3 eV and 2.5 at 7.0 eV.", "Light of 589 nm lies above the direct gap, so the index there is the real part of a complex one, which we haven't tested and which can change fast with the wavelength. The mean index rises by 0.4735 from 656 to 486 nm, for an Abbe number of 6.7, which doesn't count, since the crystal absorbs at or near those wavelengths.", "Sunlight (AM1.5G) offers 59.4 mA/cm² above the band gap of 0.72 eV, of which a film 500 nm thick on a mirror, with no reflection at its front, absorbs 45.8. With only the radiative loss of a perfect absorber with that gap, a film's efficiency would be 18.5%.", "Spin–orbit coupling, which is left out, narrows the least direct gap by 0.10 eV, and may move the onsets by as much.", "The onsets share the error of HSE06's gap. In our tests on 27 semiconductors to which it gave under 1 eV, HSE06 missed the measured gap by 0.2 eV on average."]}, "run_times": {"this_property": ["HSE06 single point with band energies (6 atoms, 72 k-points, bands at 1 k-point): 28 s on 16 vCPUs (Intel Xeon).", "r²SCAN+rVV10 single point with independent-particle optics (6 atoms, 192 k-points, 77 bands, k·p interpolation between the k-points): 67 s on 4 vCPUs (Intel Xeon).", "r²SCAN+rVV10 single point with independent-particle optics (6 atoms, 192 k-points, 1 k-point for the optics, 11 empty bands): 37 s on 4 vCPUs (Intel Xeon).", "Together these used 14 vCPU-minutes."]}}